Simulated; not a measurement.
{"formula": "BaSr3O4", "space_group": "Cmmm", "property": "point defect", "of": {"defect": "Ba vacancy"}, "method": {"name": "r²SCAN supercell at one k-point, searched from several starting structures in PBEsol, corrected for its size, and set against HSE06's band edges", "program": "VASP 6.6.1, with our DFT code for the band edges and the permittivity, and pydefect 0.10.1 for the correction", "known_error": "This sort of defect wasn't checked systematically, but donors' levels deeper than 0.1 eV were 0.4 eV from measured ones on average, and anion vacancies' 0.6 eV, and localised holes were up to 0.8 eV too deep; formation energies were 0.5 eV off for Schottky and Frenkel pairs, nearly all in halides, and a like calculation of neutral oxygen vacancies was 0.8 eV off."}, "notes": ["Charges from +2 to −2 were calculated, in a supercell of 48 atoms whose images lie 9.8 Å apart. There, at one mean-value k-point, away from Γ, VASP relaxed 13 defect structures with PBEsol, and then, with r²SCAN, the best at each charge that the defect held. A relaxation stops, often at its first step in the second functional, once it is predicted to gain under 4 meV more in the first or 8 meV in the second, and that gain is counted. One that runs out of steps may have up to 50 meV left. The size correction (after Kumagai and Oba) uses a static permittivity of 23 to 25 by axis.", "At a charge of 0 or above, the vacancy's holes can bond the anions around it in many ways. So further starting structures brought those anions together, or moved one towards the empty site. The most promising new structures, if any, were also relaxed in r²SCAN, and count where it finds them clearly lower. A still lower one isn't ruled out.", "The remaining notes are on the crystal's structure and ground state.", "The gap in r²SCAN is typically 20 to 30% too narrow, by our tests."], "caution": "Some of these results are doubtful; see the notes after them.", "values": {"host_band_gap_eV": 4.17, "stable_charges": [0, -1, -2], "further_charges_may_be_stable": true, "transition_levels": [{"charges": "0/-1", "above_valence_band_eV": null, "below_conduction_band_eV": null}, {"charges": "-1/-2", "above_valence_band_eV": 1.11, "below_conduction_band_eV": 3.05}], "formation_energy_with_fermi_level_at_valence_band_top_eV": {"0": null, "-1": 3.45, "-2": 4.56}, "formation_energy_with_fermi_level_in_mid_gap_eV": 0.39, "growth_for_these_energies": {"favours_the_defect": "most", "chemical_potentials_from_elements_at_0_K_eV": {"Ba": -4.42}, "in_equilibrium_with": ["the phases into which the crystal would decompose, in its place", "O₂ gas at 1000 K and 1 bar", "solid BaO from the Materials Project"]}, "opposite_growth": {"chemical_potentials_from_elements_at_0_K_eV": {"Ba": -0.06}, "in_equilibrium_with": ["the phases into which the crystal would decompose, in its place", "solid BaO from the Materials Project", "solid Ba₂O from our own calculations"], "adds_to_formation_energy_eV": 4.36}, "unpaired_electrons": {"-1": 1, "-2": 0}, "capture_of_a_carrier": {"charge_before": -1, "captures": "electron", "zero_phonon_line_eV": 3.05, "relaxation_energy_eV": 0.82, "mean_phonon_energy_meV": 36, "huang_rhys_factor": 23.0, "classical_barrier_to_nonradiative_capture_eV": 1.53, "emission_peak_if_radiative_eV": 2.24, "emission_width_at_300_K_eV": 0.52}}, "structure": {"cell": {"a": 7.45, "b": 10.521, "c": 3.715}, "sites": [["Ba", "2a", 0, 0, 0], ["Sr", "2b", 0.5, 0, 0], ["Sr", "4f", 0.25, 0.25, 0.5], ["O", "4h", 0.261, 0, 0.5], ["O", "4i", 0, 0.255, 0]], "relaxed_in": "r²SCAN", "starting_structure": "a calculated one from the Alexandria database"}, "ground_state": {"method": "r²SCAN", "program": "our DFT code", "energy_above_hull_meV_per_atom": 26, "magnetic_order": "none"}, "notes_on_the_results": {"notes": ["Aligned by the mean electrostatic potential, HSE06's valence-band top lies 0.75 eV below r²SCAN's, and its conduction-band bottom 0.30 eV above r²SCAN's, whose gap is 3.12 eV with the supercell's settings. Unless it is said below, a deep level stays put while those edges move, so its depth changes by that edge's shift.", "The level (0/−1) isn't given: a further hole may well be held like the one before it, but this method can't show how deeply. At the level (−1/−2) the hole is localised on a single O (one with 5 Sr neighbours), though it is at the point of spreading. Its energy is taken from the orbital that it empties, in the distorted cell with that orbital filled, since r²SCAN would spread it out, and moves with the valence-band top from r²SCAN to HSE06. It isn't known whether the defect can turn positive.", "At a charge of −2, its 6 nearest O (at first 2.69 Å away) move about 0.15 Å outwards. At a charge of −1 the defect has the localised hole. 72% of its orbital is on one O, with 11% on another O, 4.9 Å away. The first O's 5 bonds to Sr, of 2.47 to 2.58 Å, lengthen by between 0.02 and 0.12 Å.", "At a charge of 0 it or the atoms near it can rearrange, but the best such structure that was found misses being stable by 0.70 eV where it comes nearest: one O atom nearby moves 1.2 Å towards the site, and then has 1 O at 1.55 Å, while one other O atom moves 1.0 Å towards the site.", "These energies put the crystal 26 meV per atom above its competing phases of other formulas, which is within the functional's error, so it is taken as level with them, which narrows the chemical potentials' range or fixes them.", "At a charge of −1 the defect can capture an electron from the conduction-band bottom, which frees 3.05 eV. The atoms then move, by 2.5 amu^½ Å in mass-weighted distance, and give 0.82 eV to phonons, so the emission peaks at 2.24 eV. Of that relaxation, 0.44 eV is the correction for the cell's size, mostly for the ions' polarisation beyond it. The motion and its forces are only those within the cell. By the forces that set off that motion, the phonons' mean energy is 36 meV, and so the Huang–Rhys factor is 23. That makes the band 0.40 eV wide at half its height in the cold, and 0.52 eV at 300 K. The two states' parabolas cross 1.5 eV up, which is the classical barrier to capture without light. Any error in HSE06's gap passes into these energies. Stiff modes rule the phonons' mean energy, so the Huang–Rhys factor is a lower bound. In our tests in GaN, this method's emission peaks were 0.15 to 0.9 eV too low.", "These further numbers aren't settled. A state at a charge of +1 isn't counted, since this method can't put a further, loosely held hole on the same footing as the trapped first one. If it is counted, then by r²SCAN's own states, at +1, 0 and −2, without the trapped one, (+1/−2) lies 0.41 eV above the valence-band top.", "With the Fermi level at the valence-band top, Sr on Ba's site and a distant vacancy of Sr together cost 0.9 eV less, so there this vacancy may turn into such a pair. By this method a hole also traps itself in the perfect crystal, by 0.40 eV, so no more than the rest of its depth binds it to the defect.", "These numbers aren't settled, and are only for information. With the Fermi level at the valence-band top, the formation energy came out at 3.42 eV or less at a charge of 0. A bound isn't a run's energy, but that of the next charge with a weakly bound carrier added.", "O₂ is taken as no richer than at 1000 K and 1 bar, and all else is at 0 K. With the Fermi level less than 1.89 eV below the conduction-band bottom its energy is below zero, so it would form until it had pushed the Fermi level back.", "Only the nearest neighbours are listed, so longer bonds may be left out. HSE06 often makes so wide a gap too narrow, by a few tenths of an eV or, in the widest, by over 2 eV, so levels may lie further from one edge or both than is given, and one just inside the true gap may be missed. The edges' error also passes into the formation energies of charged states, and of those with a shallow or localised carrier.", "The remaining notes are on the crystal's structure and ground state.", "Learned potentials relaxed some other structures of this formula and put them higher, and DFT didn't calculate them, so one may still be lower."]}, "run_times": {"this_property": ["Our DFT code, r²SCAN single point (8 atoms, 54 k-points): 6 s on 4 vCPUs (AMD EPYC).", "Our DFT code, HSE06 single point with band energies (8 atoms, 45 k-points, bands at 3 k-points): 23 s on 16 vCPUs (AMD EPYC).", "Our DFT code, r²SCAN single point with band energies (8 atoms, 128 k-points, bands at 4 k-points): 5 s on 4 vCPUs (AMD EPYC).", "Our DFT code, r²SCAN DFPT Γ-point phonons, permittivity and Born charges with their ground state (8 atoms, 54 k-points, further k-points of its own for the field's response): 15 s on 16 vCPUs (AMD EPYC).", "pydefect, finite-size charge corrections, 17 runs: 2 to 4 s each on 4 vCPUs (AMD EPYC), summing to 40 s.", "Its runs, timed or not, include those on the perfect crystal, and any on an element, but not those behind its hull of competing phases."]}}